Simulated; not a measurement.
{"formula": "Ba3Sr3As4P2", "space_group": "P-62m", "property": "piezoelectric response", "method": {"name": "r²SCAN+rVV10, from the Berry phases and stresses of strained cells, the Born charges and the vibrations at Γ, at 0 K, with the response to a field in r²SCAN", "program": "dft", "known_error": "In our tests of r²SCAN on three crystals like wurtzite, d₃₃ was 2 to 20% from the measured one, and a soft crystal's coefficients, or those whose electrons' and atoms' parts largely cancel, can be much further off."}, "notes": ["The coefficients are the independent ones of one domain, in Voigt's notation, with x along a and y in the plane of a and b. e is for a held strain, and d for a free crystal. Both change sign in the inverted crystal."], "caution": "Some of these results are doubtful; see the notes after them.", "structure": {"cell": {"a": 8.37, "c": 6.387}, "sites": [["Ba", "3f", 0.3568, 0, 0], ["Sr", "3g", 0.6979, 0, 0.5], ["As", "4h", "1/3", "2/3", 0.3048], ["P", "2e", 0, 0, 0.1809]], "relaxed_in": "r²SCAN+rVV10", "starting_structure": "a calculated one from the Open Quantum Materials Database"}, "values": {"largest_longitudinal_e_C_per_m2": 0.06, "largest_longitudinal_d_pC_per_N": 1.4, "largest_shear_d_pC_per_N": 2.9, "size_of_hydrostatic_d_pC_per_N": 0.0, "largest_longitudinal_g_mV_m_per_N": 16.1, "largest_thickness_coupling_k2_percent": 0.1, "largest_shear_thickness_coupling_k2_percent": 0.2, "largest_clamped_film_e31f_C_per_m2": 0.08, "largest_harvesting_figure_GPa": 0.07, "e_C_per_m2": {"e11": -0.06}, "d_pC_per_N": {"d11": -1.4}, "elastic_constants_GPa": {"C11": 68.4, "C12": 29.9, "C13": 28.1, "C33": 72.7, "C44": 28.1}}, "ground_state": {"method": "r²SCAN+rVV10", "program": "dft", "energy_above_hull_meV_per_atom": 19, "magnetic_order": "none"}, "notes_on_the_results": {"notes": ["The longitudinal e is largest in size along a, at −0.06 C/m². Of that, +0.02 comes from the electrons with the atoms held, and −0.08 from the atoms' shifts, to which the vibration at 199 cm⁻¹ (88% P and 10% Ba, by kinetic energy) gives −0.12.", "A plate's most nearly longitudinal thickness vibration has a coupling k² of up to 0.1%, with the plate's normal along a. Along it, the static permittivity with the cell held is 10.1, and the stiffness against stretching is 68 GPa. A shear thickness vibration's k² is up to 0.2%, with the normal along the lattice's [1 −1 0]. Its motion is along (x, y, z) = (0.50, 0.87, 0.00), with an e of 0.06 C/m² in size and a stiffness at zero field of 19.2 GPa. The static permittivity along that normal is 10.1.", "In a film that its substrate holds in the plane, the transverse coefficient e₃₁,f, which is the charge on its faces for a stretch in the plane, is up to 0.08 C/m² in size, with the film's normal along a. With that normal, e₃₁,f is +0.08 C/m² for a stretch along (x, y, z) = (0.00, 1.00, 0.00), against +0.02 for one across that. Of the +0.08, −0.03 comes from the electrons with the atoms held, and +0.11 from the atoms' shifts, to which the vibration at 199 cm⁻¹ (88% P and 10% Ba, by kinetic energy) gives +0.18. The harvesting figure e₃₁,f²/ε is up to 0.07 GPa, with the normal along a, where the film's relative permittivity is 10.1.", "In size, the largest longitudinal d is 1.4 pC/N, along a. The largest voltage coefficient g of a plate with electrodes on its faces, which is d over the free crystal's permittivity, both along its normal, is 16.1 mV m/N, along a. The largest shear coefficient of any cut is 2.9 pC/N in size, with the field along the lattice's [1 −1 0], and the shear in a plane that contains the field. The crystal isn't polar, so an equal pressure on all sides gives no polarisation.", "No total e here reaches 0.1 C/m², and two programs' values can differ by 0.02 C/m², so e and the figures that follow from it are rough.", "The remaining notes are on the crystal's structure and ground state.", "At its size, the gap in r²SCAN+rVV10 is typically 20 to 40% too narrow, by our tests, and can be under half the real one."]}, "run_times": {"this_property": ["r²SCAN+rVV10 finite-difference Γ-point phonons with their ground state (12 atoms, 80 k-points): 61 s on 16 vCPUs (AMD EPYC).", "r²SCAN DFPT permittivity and Born charges with their ground state (12 atoms, 80 k-points, 252-point k-mesh for the density and further k-points of its own for the field's response): 62 s on 16 vCPUs (AMD EPYC).", "r²SCAN+rVV10 single point with Berry-phase polarisation, 3 runs (12 atoms, 252 k-points): 40 to 43 s each on 4 vCPUs (AMD EPYC), summing to 2.1 min.", "r²SCAN+rVV10 single point with Berry-phase polarisation, 2 runs (12 atoms, 252 k-points): 15 to 29 s each on 16 vCPUs (AMD EPYC).", "Together these used 53 vCPU-minutes."]}}